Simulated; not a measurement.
{"subject": "Diffusion of one Co adatom on Pt(111)", "series": ["Adatoms on Pt(111), in which the adatom changes", "Co adatoms on metals' close-packed faces, in which the substrate's metal changes"], "substrate": "The cell has Pt₆₄ and one adatom, in 11.10 × 11.10 Å at 60°, and is 22.3 Å high. It was cut from the fcc crystal (a = 3.926 Å in r²SCAN+rVV10), with close-packed rows along x, and its lowest 32 atoms are held. The clean slab was relaxed in each semilocal method, also from one random shake, which found nothing lower by over 0.02 eV. No other reconstruction was tried, whatever the real face does.", "method": {"r²SCAN+rVV10": "Plane-wave PAW in the DFT code, with a cutoff of 570 eV (the middle of a smooth one), 3 × 3 k-points centred on Γ, Gaussian smearing of 0.15 eV extrapolated to zero, and a dipole correction. Spin is collinear, with a free moment. Each site and saddle is converged to 0.03 eV/Å on DFT's own forces, and each saddle's DFT curvature along its path is negative or nearly zero, unless a doubt says otherwise. Forces had an SCF tolerance of 1e-6 eV an atom, which is looser than the default. Each energy had the default, and the program's search for lower electronic states.", "PBEsol": "Converged in the same way at its own lattice constant (-0.2%), with a cutoff of 420 eV. Its points began at r²SCAN+rVV10's, and it had no search of its own for other sites or paths.", "RPBE": "Converged in the same way at its own lattice constant (+1.7%), with a cutoff of 420 eV. Its points began at r²SCAN+rVV10's, and it had no search of its own for other sites or paths.", "search": "The learned potential PET-OMat-S v1.0.0, corrected to this case's 18 r²SCAN+rVV10 points, proposed the structures. From 6 unlike places it found 2 sites and traced 1 path between sites, and 4 exchanges with one surface atom, of which DFT followed the lowest if it came within about 0.6 eV of the hops. Every energy here is DFT's, but which sites a saddle joins, and the stability of each point in other directions, rest on that corrected potential. An exchange that DFT didn't follow can still end far below the adatom's lowest site.", "left_out": "The energies have no zero-point or thermal part, and no spin–orbit coupling. The cell is neutral, and the surface has no defects but those named."}, "known_errors": ["Against 87 measured barriers on flat faces, mostly of metals, r²SCAN+rVV10's median error is 26% (0.08 eV), more often too high than too low, which misses our mark of 20%. Between cases that share an adatom or a substrate and differ by over 0.1 eV, it has the right order in 169 of 186 pairs, with a mean error of 47% of the mean difference. The measurements have errors too, and those of different laboratories sometimes differ severalfold. On the 67 that all three have, the median errors are 25% in r²SCAN+rVV10, 26% in PBEsol and 19% in RPBE.", "Against 26 measured adsorption energies of metal atoms, nearly all on metals, r²SCAN+rVV10's median error is 26% (0.53 eV; always guessing the measured median gives 15%), and it binds too strongly in 21. That misses our mark of 10%.", "A harder search from other starts, begun on another potential, was made for 24 random cases of this sort. It changed none of 31 barriers by over 0.03 eV, and 2 more had a value in only one of the searches. Rearranged structures are only met by chance, and it met one over 0.1 eV below the usual search's lowest in 1 of those cases. In one its lowest site was 1.6 eV (20%) higher.", "In 15 random cases on flat metals, two more layers with a finer k-mesh and more vacuum changed barriers by a mean of 0.01 eV (2% of their mean size) and at most 0.03 eV, and adsorption energies by a mean of 0.04 eV (1% or less of their mean size) and at most 0.14 eV. In 1 case the larger cell gave no barrier. In one more the two cells' lowest sites were unlike structures, 2.8 eV apart.", "In 11 random cases on flat metals, a wider cell changed barriers by a mean of 0.01 eV (3% of their mean size) and at most 0.07 eV, and adsorption energies by a mean of 0.04 eV (1% of their mean size) and at most 0.11 eV. In one more the two cells' lowest sites were unlike structures, 1.1 eV apart."], "meanings": "An adsorption energy is from the clean slab and the free atom, and is negative where the atom binds. A barrier for hopping is the highest saddle on the lowest route that was found from the adatom's lowest site to a copy of it, less that site's energy. A structure counts as rearranged, and not as a site, if an atom of the slab has left its place, or if the adatom lies over 2 Å below where it would touch the slab from above (by covalent radii).", "doubts": ["Some of these results are doubtful; see the notes after them."], "energies_eV": {"barrier for hopping, in the easiest direction": {"r²SCAN+rVV10": 0.159, "PBEsol": 0.232, "RPBE": 0.186}, "adsorption energy": {"r²SCAN+rVV10": -4.154, "PBEsol": -4.478, "RPBE": -3.414}}, "agreement_between_methods": ["The barrier for hopping spans 0.073 eV among these 3 methods, or 38% of their mean size.", "The adsorption energy spans 1.064 eV among these 3 methods, or 26% of their mean size.", "They agree on the sign of each energy that more than one of them gives."], "rates_per_second": {"about": "At 25, 100, 250 and 400 °C, for crossing one copy of that saddle from the site that its barrier counts from, by transition-state theory with no tunnelling or recrossing. Every method takes r²SCAN+rVV10's prefactors, which treat the adatom alone, on a held slab, as a quantum harmonic oscillator. The prefactors haven't been checked against measurements, and an error of 0.1 eV in a barrier changes a rate 49-fold at 25 °C and 5.6-fold at 400 °C.", "hopping, in the easiest direction": {"prefactor": "9.0e11, 9.1e11, 9.2e11, 9.2e11 (from vibrations of 2.2, 2.2 and 6.4 THz at the site, and 5.0 and 6.8 THz across the saddle)", "note": "The barrier is under 3 kT from 400 °C in r²SCAN+rVV10. The motion is then no longer by separate hops, and the rate is only a scale.", "r²SCAN+rVV10": "1.9e9, 6.5e9, 2.7e10, 5.9e10", "PBEsol": "1.1e8, 6.7e8, 5.3e9, 1.7e10", "RPBE": "6.5e8, 2.8e9, 1.5e10, 3.7e10", "fastest_over_slowest": "17, 9.7, 5, 3.5"}}, "routes_in_r²SCAN+rVV10": {"barrier for hopping, in the easiest direction": "Routes of this height span the whole plane. On the corrected potential one of them has 2 moves, of 1.6 and 1.6 Å, and advances by (2.8, 0.0) Å."}, "sites_and_saddles_in_r²SCAN+rVV10": {"lowest site": {"place": "an fcc hollow (above no atom of the second layer)", "nearest_neighbours_A": "3 Pt at 2.42", "height_over_the_clean_slab's_outermost_atom_A": 1.76, "most_displaced_atom_of_the_slab": "Pt, by 0.11 Å", "adatom's_Bader_charge_e": 0.61, "adatom's_Hirshfeld_moment_muB": 2.37, "cell's_moment_muB": 6.27, "change_in_the_work_function_eV": -0.7, "atoms_around_the_adatom_A": "Co 0.00 0.00 0.00; Pt -1.47 -0.85 -1.72; Pt 0.00 1.70 -1.72; Pt 1.47 -0.85 -1.72; Pt -2.78 1.61 -1.76; Pt 0.00 -3.22 -1.76; Pt 2.79 1.61 -1.76"}, "saddle of the hop": {"energy_over_the_lowest_site_eV": 0.159, "place": "a bridge", "nearest_neighbours_A": "2 Pt at 2.37", "height_over_the_clean_slab's_outermost_atom_A": 1.81, "most_displaced_atom_of_the_slab": "Pt, by 0.14 Å", "adatom's_Bader_charge_e": 0.65, "adatom's_Hirshfeld_moment_muB": 2.45, "cell's_moment_muB": 3.71, "change_in_the_work_function_eV": -0.75, "adatom's_rough_share_of_the_motion_along_the_path": 0.91, "atoms_around_the_adatom_A": "Co 0.00 0.00 0.00; Pt -1.52 0.02 -1.82; Pt 1.52 0.02 -1.82; Pt 0.00 -2.34 -1.73; Pt 0.00 2.37 -1.73; Pt -2.80 -2.40 -1.82; Pt 2.80 -2.40 -1.82; Pt -2.80 2.44 -1.81; Pt 2.80 2.44 -1.81; Pt 0.00 -0.79 -4.06"}, "other site 1": {"energy_over_the_lowest_site_eV": 0.004, "place": "an hcp hollow (above an atom of the second layer)", "nearest_neighbours_A": "2 Pt at 2.42, 1 Pt at 2.46", "height_over_the_clean_slab's_outermost_atom_A": 1.81, "most_displaced_atom_of_the_slab": "Pt, by 0.08 Å", "adatom's_Bader_charge_e": 0.66, "adatom's_Hirshfeld_moment_muB": 2.47, "cell's_moment_muB": 4.54, "change_in_the_work_function_eV": -0.73, "atoms_around_the_adatom_A": "Co 0.00 0.00 0.00; Pt -0.02 -1.65 -1.77; Pt 1.42 0.85 -1.77; Pt -1.48 0.86 -1.77; Pt 2.76 -1.59 -1.81; Pt -2.82 -1.59 -1.81; Pt -0.03 3.24 -1.81; Pt -0.03 0.02 -4.05"}}, "clean_surface": {"work_function_eV": {"r²SCAN+rVV10": 5.83, "PBEsol": 5.81, "RPBE": 5.55}, "top_layer's_d_band_centre_from_the_Fermi_level_eV": {"r²SCAN+rVV10": {"Pt": -2.36}}}, "free_atom": {"moment_muB": {"r²SCAN+rVV10": 3.0, "PBEsol": 3.0, "RPBE": 3.0}}, "notes_on_the_results": {"doubts": ["For the clean slab, the program warned in r²SCAN+rVV10 that it couldn't rule out a lower magnetic state."]}, "run_times": ["r²SCAN+rVV10 relaxation of a bulk metal in the DFT code (1 atoms): 10 s on 8 vCPUs (AMD EPYC).", "r²SCAN+rVV10 relaxation of a clean slab (64 atoms): 1,161 s on 16 vCPUs (AMD EPYC).", "search for sites and paths on the learned potential PET-OMat-S v1.0.0 (65 atoms): 106 s on 8 vCPUs (AMD EPYC).", "r²SCAN+rVV10 single points that steer the search in the DFT code, 3 runs (65 atoms): 156 to 399 s each on 16 vCPUs (AMD EPYC).", "search for sites and paths on the learned potential PET-OMat-S v1.0.0, corrected to the DFT points so far, 5 runs (65 atoms): 25 to 127 s each on 8 vCPUs (AMD EPYC).", "r²SCAN+rVV10 points that settle a minimum, and its search for lower states, in the DFT code, 2 runs (65 atoms): 730 to 2,346 s each on 16 vCPUs (AMD EPYC).", "r²SCAN+rVV10 points that settle a saddle, and its search for lower states, in the DFT code (65 atoms): 2,490 s on 16 vCPUs (AMD EPYC).", "r²SCAN+rVV10 single point of a clean slab, with the search for lower states, in the DFT code (64 atoms): 1,027 s on 16 vCPUs (AMD EPYC).", "r²SCAN+rVV10 states of a free atom in the DFT code (1 atoms): 275 s on 8 vCPUs (AMD EPYC).", "r²SCAN+rVV10 single points for the adatom's vibrations in the DFT code, 2 runs (65 atoms): 1,045 to 1,543 s each on 16 vCPUs (AMD EPYC).", "PBEsol relaxation of a bulk metal in the DFT code (1 atoms): 7 s on 8 vCPUs (AMD EPYC).", "PBEsol relaxation of a clean slab, 2 runs (64 atoms): 21 to 217 s each on 16 vCPUs (AMD EPYC).", "PBEsol single point of a clean slab, with the search for lower states, in the DFT code (64 atoms): 193 s on 16 vCPUs (AMD EPYC).", "PBEsol states of a free atom in the DFT code (1 atoms): 26 s on 8 vCPUs (AMD EPYC).", "PBEsol points that settle a minimum, and its search for lower states, in the DFT code, 2 runs (65 atoms): 204 to 211 s each on 16 vCPUs (AMD EPYC).", "PBEsol points that settle a saddle, and its search for lower states, in the DFT code (65 atoms): 310 s on 16 vCPUs (AMD EPYC).", "RPBE relaxation of a bulk metal in the DFT code (1 atoms): 8 s on 8 vCPUs (AMD EPYC).", "RPBE relaxation of a clean slab, 2 runs (64 atoms): 15 to 217 s each on 16 vCPUs (AMD EPYC).", "RPBE single point of a clean slab, with the search for lower states, in the DFT code (64 atoms): 237 s on 16 vCPUs (AMD EPYC).", "RPBE states of a free atom in the DFT code (1 atoms): 30 s on 8 vCPUs (AMD EPYC).", "RPBE points that settle a minimum, and its search for lower states, in the DFT code, 2 runs (65 atoms): 286 to 496 s each on 16 vCPUs (AMD EPYC).", "RPBE points that settle a saddle, and its search for lower states, in the DFT code (65 atoms): 365 s on 16 vCPUs (AMD EPYC)."]}